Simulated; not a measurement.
{"formula": "Na3ScTi2Se6", "space_group": "C2/m", "property": "refractive index and optical absorption", "method": {"name": "r²SCAN by independent particles, moved to HSE06's gap, without excitons, local fields, phonons or spin–orbit coupling", "program": "dft", "known_error": "We have no test on magnets, and in our tests on 54 other crystals with direct gaps over 1.2 eV, it missed the refractive index measured below the gap by 3% on average."}, "notes": ["HSE06 can hold up moments and open a false gap in a compound that is really a metal, as many with one d electron or a mixed valence are.", "The onsets share the error of HSE06's gap. In our tests on 44 magnetic insulators of 3d metals, HSE06 missed the measured gap, mostly an edge of absorption, by 0.7 eV on average, and was usually too wide.", "The remaining notes are on the crystal's structure and ground state.", "r²SCAN can choose the wrong magnetic order, or give one to a crystal that really has none."], "caution": "Some of these results are doubtful; see the notes after them.", "structure": {"cell": {"a": 6.654, "b": 11.537, "c": 7.243, "beta": 108.14}, "sites": [["Na", "2a", 0, 0, 0], ["Na", "4g", 0, 0.3351, 0], ["Sc", "2d", 0, 0.5, 0.5], ["Ti", "4h", 0, 0.1697, 0.5], ["Se", "4i", 0.2297, 0, 0.7134], ["Se", "8j", 0.2403, 0.3301, 0.7167]], "relaxed_in": "r²SCAN", "starting_structure": "a calculated one from the Alexandria database"}, "values": {"refractive_index_at_long_wavelengths": 2.59, "electronic_permittivity": 6.73, "refractive_index_at_589_nm": 3.19, "refractive_index_at_589_nm_by_polarisation": {"at 9° from c": 2.56, "nearly perpendicular to the bc plane": 3.32, "along b": 3.73}, "birefringence_at_long_wavelengths": 0.378, "birefringence_at_589_nm": 1.172, "abbe_number": null, "onset_of_direct_absorption_at_1_per_μm_eV": 1.96, "onset_above_band_gap_eV": 0.17, "onset_of_direct_absorption_at_10_per_μm_eV": 2.05, "direct_absorption_at_589_nm_per_μm": 21, "efficiency_of_an_ideal_solar_cell_0.5_μm_thick_by_direct_absorption_percent": 23.3}, "ground_state": {"method": "r²SCAN", "program": "dft", "energy_above_hull_meV_per_atom": 10, "magnetic_order": "antiferromagnetic"}, "notes_on_the_results": {"notes": ["Every transition is moved up by 1.42 eV, which makes the least direct gap 1.81 eV, as in HSE06. That is also its band gap, to within 0.02 eV.", "The transition across r²SCAN's least direct gap is forbidden or nearly so: its Kane energy 2|p|²/m is under 0.01 eV. The first transition at that point whose mean Kane energy is 1 eV or more lies 2.24 eV higher.", "Some polarisation reaches 1 per μm at 1.83 eV, and at 2.03 eV all of them do, a spread of 0.20 eV. The first polarisation lies nearly perpendicular to the bc plane and the last along b, 90° apart.", "Up to 9 eV, the mean ε₂, smoothed by 0.1 eV, has peaks of 3.9 at 2.2 eV and 8.6 at 5.7 eV.", "Light of 589 nm lies above the direct gap, so the index there is the real part of a complex one, which we haven't tested and which can change fast with the wavelength. The mean index doesn't rise from 656 nm to 486, where it is 3.04 and 2.74, so it has no Abbe number.", "Sunlight (AM1.5G) offers 19.7 mA/cm² above the band gap of 1.80 eV, of which a film 500 nm thick on a mirror, with no reflection at its front, absorbs 17.0. With only the radiative loss of a perfect absorber with that gap, a film's efficiency would be 23.3%. That is as uncertain as the absorption near the edge.", "The shift exceeds the gap that it corrects, so the strength of the absorption near the edge is uncertain. Where that absorption is strong, the index is uncertain too, even at long wavelengths. In a magnet one shift for all transitions is crude, and those within an ion's own shell, which colour many such crystals, are missing.", "The remaining notes are on the crystal's structure and ground state.", "Without a U, the gap in r²SCAN of a compound with moments on an open d shell can be several times too narrow."]}, "run_times": {"this_property": ["HSE06 single point with band energies (24 atoms, 12 k-points, bands at 9 k-points, spin-polarised): 3.8 min on 16 vCPUs (Intel Xeon).", "r²SCAN single point with independent-particle optics (24 atoms, 256 k-points, 287 bands, k·p interpolation between the k-points, spin-polarised): 8.4 min on 16 vCPUs (Intel Xeon).", "r²SCAN single point with independent-particle optics (24 atoms, 256 k-points, 1 k-point for the optics, 60 empty bands, spin-polarised): 3.8 min on 16 vCPUs (Intel Xeon).", "Together these used 4.3 vCPU-hours."]}}